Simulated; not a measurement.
{"formula": "Au", "space_group": "Fm-3m", "property": "dilute substitutional solute", "of": {"solute": "Ba"}, "method": {"name": "r²SCAN supercell, relaxed in a fixed cell and corrected for its strain", "program": "dft", "known_error": "In pure non-magnetic metals, plain r²SCAN missed 22 measured heats of solution by 0.13 eV on average and up to 0.5, 32 changes of volume by 0.6 Å³ and up to 3.8, with transition metals' the worst, and 18 bindings with a vacancy by 0.07 eV and up to 0.2, and all three heats at saturation were 0.3 to 0.7 eV too high."}, "notes": ["One atom of Ba took the place of one of Au in a supercell of 48 atoms that repeats every 10.1 Å, and the atoms were relaxed in the fixed cell.", "No site between the atoms was calculated. Each relaxation kept its starting symmetry, so a lower form with less would have been missed. Zero-point motion and the entropy of vibrations are left out.", "The values leave out spin–orbit coupling."], "caution": "Some of these results are doubtful; see the notes after them.", "structure": {"cell": {"a": 4.124}, "sites": [["Au", "4a", 0, 0, 0]], "relaxed_in": "r²SCAN", "starting_structure": "a measured one from the Crystallography Open Database"}, "values": {"replaces": "Au", "heat_of_solution_from_its_element_eV": -0.22, "heat_of_solution_at_saturation_eV": 2.79, "change_of_volume_Å3_per_solute_atom": 22.4, "strongest_binding_with_a_neighbouring_vacancy_eV": 0.99}, "ground_state": {"method": "r²SCAN", "program": "dft", "energy_above_hull_meV_per_atom": 0, "magnetic_order": "none"}, "notes_on_the_results": {"notes": ["Its heat of solution is −0.22 eV, counted from bcc Ba (space group Im-3m), so dissolving it gives off heat. At saturation the heat is 2.79 eV, with a chemical potential, counted from the element at 0 K, of −3.01 eV for Ba, in equilibrium with solid BaAu₁₃ (structure by analogy). That heat depends on how stable solid BaAu₁₃ really is, for which only a predicted structure was used. The higher that is, the less dissolves.", "Relaxing moves the nearest atoms: 12 Au by 0.15 Å outwards on average. By the cell's stress and the host's bulk modulus, each atom of Ba would swell the crystal by 22.4 Å³, or 128% of a mean atom's volume. For the fixed cell's strain, 0.19 eV has been taken off its energy there. For so large a misfit, larger cells changed the heats by up to 0.2 eV in our tests. No moment was put on the solute.", "Its binding energy with a vacancy of Au at 2.92 Å is 0.99 eV, so they attract. There the Ba moves 1.46 Å towards the empty site, which is 50% of the way. That is counted from the solute and the vacancy in cells of their own, with every cell corrected for its strain."]}, "run_times": {"this_property": ["Choice of a supercell: 2 s on 16 vCPUs (AMD EPYC).", "r²SCAN single point, 3 runs (1 atom, 8,640 k-points): 40 to 45 s each on 4 vCPUs (AMD EPYC), summing to 2.2 min.", "r²SCAN single point, 3 runs (180 k-points): from 2.8 min (48 atoms) to 5.6 min (47 atoms) on 16 vCPUs (AMD EPYC), summing to 12 min.", "r²SCAN relaxation in a fixed cell, 6 runs (3×3×3 k-mesh): from 43 s (48 atoms, 3 steps) to 2.9 min (47 atoms, 9 steps) on 16 vCPUs (AMD EPYC), summing to 8.2 min.", "Together these used 5.4 vCPU-hours.", "Its runs, timed or not, include those on the perfect crystal, but not any shared ones behind its elements' energies and its competing phases."]}}